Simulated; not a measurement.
{"formula": "Mn3In2F8", "space_group": "C2/m", "property": "orbital make-up of the electronic states", "method": {"name": "r²SCAN+U+rVV10 (U = 1.7 eV on Mn), with Löwdin's projections of the states", "program": "our DFT code", "known_error": "In our tests on eleven compounds of Cr to Ni, VASP's U, which acts on other orbitals than our DFT code's, gave the d states 1 to 9 points more of the valence edge, in one made the lowest empty state another band's, and moved the d states' centre up by up to 0.4 eV and the anion's p down by up to 0.6 in the five where those were compared, while another choice of orbitals often changes a share by 10 to 60% of itself."}, "notes": ["Our DFT code projects the states on free atoms' orbitals, made orthogonal by Löwdin's method, and our own script averages over energy, so counts and shares are approximate.", "A shell's centre is the mean energy of the middle 80% of its filled states, over all its element's atoms, and its marks are the means around their 10% and 90% points. Its count includes its share of the bonds, so a formally empty shell has one too.", "What a shell has below the lowest energy that is counted, as in the 2s bands of N, O and F, is left out, so its count can be short.", "Energies are from the valence-band top, and states are counted down to −12 eV, or −17 for In 5s. A shell may have gaps between its marks, so its centre is a mean and needn't be a level. Weight in a distant band can pull a mark far out, and the centre too.", "The U lowers the filled states of the shell that it acts on and raises the empty ones, so these figures depend on its size.", "The shares of the highest filled and the lowest empty state are means over any states that are degenerate with them. Those within 0.3 eV can differ, since a flatter band nearby can outweigh that state.", "The rest of the states lies in shells that aren't named, such as most elements' outer s, or in no orbital, as between the atoms. Most metals' empty p shells aren't projected on, so their neighbours' counts and shares take in part of that weight.", "These states are calculated without spin–orbit coupling, which would split In 5p.", "The remaining notes are on the crystal's structure and ground state.", "In our tests on five chlorides and bromides, the gap in r²SCAN with a U was up to 1.5 eV too narrow. We have tested no fluoride, whose gap may be several eV too narrow.", "r²SCAN+U+rVV10 can choose the wrong magnetic order, or give one to a crystal that really has none."], "caution": "The crystal's structure or ground state is in some doubt; see the notes after the results.", "values": {"filled_shells": {"Mn 3d": {"electrons_per_atom": 5.1, "centre_eV": -2.32, "lower_mark_eV": -5.7, "upper_mark_eV": -0.6}, "In 5s": {"electrons_per_atom": 1.8, "centre_eV": -1.5, "lower_mark_eV": -6.1, "upper_mark_eV": -0.1}, "In 5p": {"electrons_per_atom": 0.5, "centre_eV": -3.3, "lower_mark_eV": -6.0, "upper_mark_eV": -0.3}, "F 2p": {"electrons_per_atom": 5.7, "centre_eV": -4.92, "lower_mark_eV": -6.2, "upper_mark_eV": -3.1}}, "shares_within_0.3_eV_of_the_valence_band_top_percent": {"In 5s": 47, "Mn 3d": 23, "F 2p": 23, "In 5p": 6, "the rest": 1}, "shares_within_0.3_eV_of_the_conduction_band_bottom_percent": {"In 5p": 80, "F 2p": 6, "Mn 3d": 2, "In 5s": 1, "the rest": 11}, "shares_of_the_highest_filled_state_percent": {"In 5s": 62, "F 2p": 20, "Mn 3d": 13, "In 5p": 4, "the rest": 1}, "shares_of_the_lowest_empty_state_percent": {"In 5p": 83, "F 2p": 6, "Mn 3d": 2, "In 5s": 1, "the rest": 9}}, "structure": {"cell": {"a": 13.932, "b": 6.368, "c": 5.527, "beta": 108.97}, "sites": [["Mn", "2a", 0, 0, 0], ["Mn", "4h", 0, 0.2587, 0.5], ["In", "4i", 0.3064, 0, 0.8455], ["F", "4i", 0.0775, 0, 0.3972], ["F", "4i", 0.4095, 0, 0.5707], ["F", "8j", 0.0812, 0.2463, 0.8957]], "relaxed_in": "r²SCAN+U+rVV10 (U = 1.7 eV on Mn)", "starting_structure": "a calculated one from the Alexandria database"}, "ground_state": {"method": "r²SCAN+U+rVV10", "program": "our DFT code", "energy_above_hull_meV_per_atom": 88, "magnetic_order": "antiferromagnetic", "kind_of_order_is_decided_in_this_method": false}, "notes_on_the_results": {"notes": ["The remaining notes are on the crystal's structure and ground state.", "The magnetic order is undecided, since the lowest states are too close to rank with confidence.", "The gap depends on the order: in r²SCAN+U+rVV10 and on the same k-points, another state, with a net moment of 15.0 μB per formula unit, has a gap that is 0.15 eV narrower."]}, "run_times": {"this_property": ["Our DFT code, r²SCAN+U+rVV10 single point with density of states (26 atoms, 60 k-points, 440-point k-mesh for the density of states, spin-polarised): 1.7 min on 16 vCPUs (AMD EPYC)."]}}